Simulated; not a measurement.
{"formula": "Ti2Ru5AlB2", "space_group": "P4/mbm", "property": "Bader charges", "method": {"name": "r²SCAN, with Bader's analysis of the density", "program": "our DFT code", "known_error": "In our tests on over 100 crystals, our DFT code's and VASP's mean charges of an element differed by 0.01 e in the median, and by about 0.3 e at most, in perchlorates, where our DFT code's match a calculation with all the electrons."}, "notes": ["Sites are numbered by element in the order of the structure's list, and are given only where an element's atoms differ by 0.05 e or more.", "A Bader charge is not an oxidation state: in a salt it's usually smaller, and in an alloy it also counts how the atoms share the space.", "Our own script averages the atoms' charges, and gives any maximum of the density on a bond between two like atoms of a non-metal or metalloid to those atoms.", "Electrons between the atoms, as in an electride, count as an atom's unless the density has a maximum there."], "structure": {"cell": {"a": 9.138, "c": 2.977}, "sites": [["Ti", "4g", 0.1748, 0.6748, 0], ["Ru", "2c", 0, 0.5, 0.5], ["Ru", "8j", 0.0725, 0.213, 0.5], ["Al", "2a", 0, 0, 0], ["B", "4g", 0.3741, 0.8741, 0]], "relaxed_in": "r²SCAN", "starting_structure": "a calculated one from the Alexandria database"}, "values": {"mean_charges_e": {"Ti": 1.54, "Ru": -0.9, "Al": 1.97, "B": -0.26}, "charges_of_unlike_sites_e": {"Ru1": -0.52, "Ru2": -1.0}, "mean_basin_volumes_Å3": {"Ti": 9.4, "Ru": 17.2, "Al": 5.2, "B": 7.2}}, "ground_state": {"method": "r²SCAN", "program": "our DFT code", "energy_above_hull_meV_per_atom": 0, "magnetic_order": "none"}, "run_times": {"this_property": ["Our DFT code, r²SCAN single point with Bader charges (20 atoms, 352 k-points): 22 s on 16 vCPUs (Intel Xeon)."]}}